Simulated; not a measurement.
{"what": "Modifying a surface, as before an etch: added I, on bare Nb(110)", "coverage": "3 I atoms in the cell, which is 3.3 per nm², or 1/4 for each (1×1) cell of the unreconstructed face", "series": "The coverage changes, through 1, 3, 4, 6, 9 and 12 in the cell.", "method": "Plane-wave PAW DFT in our DFT code, with a smooth cutoff centred on 570 eV, a shifted 3×4 mesh, a dipole correction, and Gaussian smearing of 0.2 eV, extrapolated to zero. Slabs and gases were relaxed in r²SCAN+rVV10. RPBE and rev-vdW-DF2 are single points on the r²SCAN+rVV10 structures and lattice, and of those only rev-vdW-DF2 has dispersion. The cell keeps the untreated lattice, so a modified layer can be strained. Energies have no zero-point, thermal or spin–orbit terms, and none is a barrier. Each slab's energy had a search for lower electronic states, spin-polarised ones included. Each gas is the lowest of a few shapes, in each functional's own lowest spin, which needn't be the measured ground state.", "starting_surface": "Nb₆₀, over 92.1 Å². The slab was cut from the bulk crystal, with 5 atomic layers. The lowest 2 are held at the bulk's places.", "search": "Basin hopping with short anneals, on the learned potentials PET-MAD-XS and PET-MAD-S (1.6), which have no spin, tried 8,257 structures, with the added atoms on the surface, in its bonds and beneath it. The lowest structures at a lower coverage (repeated at other sites) and with other added elements were also tried here, first on a learned potential. The surface's own atoms could move, but none was added or lost. A structure didn't count if a molecule had come off, if two like added atoms had bonded, if one lay among the held atoms, or if it stood over 6 Å above the starting top. DFT calculated 10 of them and relaxed 6, with PET-MAD-S choosing the optimiser's steps. DFT ranked them without spin, apart from the few that had a search for lower states. The lowest in this cell needn't be the real surface's form, nor one that it can reach.", "known_errors": "This kind's check against measurements passed for structures, and missed for energies and levels. In r²SCAN+rVV10, 25 bond lengths of adatoms on metals, Si and Ge were off by a mean 1.3% (0.03 Å), and the commonest site was right in all 30 layers, though for I on Ni(100) the lowest structure was a rebuilt one, and not the measured overlayer. It overbound H, O, Cl and I on metals by a mean 12% of the bond to the free atom (0.41 eV in 14 cases, against a mark of 8%), and by 28% in the four with a halogen. On those 14, rev-vdW-DF2 erred by 12% and RPBE by 5%. They take the lowest calculated coverage, which can be below the measured one. In r²SCAN+rVV10, eight changes of a work function, ionisation energy or electron affinity were off by a mean 38% (0.51 eV, against a mark of 25%), and 11 of 12 measured signs were right. The largest error was 87% (2.6 eV), for O on diamond, where the search found a rebuilt layer that the real surface needn't have. Against nine measured enthalpies of reactions among main-group gases, the bare electronic energies were off by a mean 2% (0.16 eV) in r²SCAN+rVV10, 8% in RPBE, 5% in rev-vdW-DF2 and 2% in HSE06. Against four of tungsten's fluorides, which also lack spin–orbit coupling, r²SCAN+rVV10 overbound by a mean 7% (0.9 eV). Removal energies haven't been checked against measurements, and aren't etch rates. They can jump by several eV between coverages, with how well the hole heals. Of about 1,600 whose remaining atoms another calculation also reached, a fifth were over 10% lower with the rest in its lowest known form. RPBE's removal energies can be far below the others'. In one test each on Si, TiN and HfO₂, relaxing the slabs in RPBE at its own volume raised them by 1, 5 and 19% (up to 0.65 eV), which closed under a fifth of that difference. A second search, twice as hard and from another seed, ended over 0.05 eV a cell above or below the first in 3 of 78 plain overlayers, and in 33 of 76 rebuilt layers. Those 33 differed by a median 3% of the mean reaction energy (0.04 eV), and four by over 10%. On the same structures and one k-point, VASP differed from our DFT code by a mean 0.7% in both 173 reaction energies (0.01 eV) and 100 removal energies (0.03 eV).", "lowest_structure_in_r²SCAN+rVV10": "The added atoms lie on the surface, and break none of its back bonds.", "reaction_energies_eV (negative is downhill)": [{"reaction": "1/2 I₂(g) → I(surface)", "mean_from_the_starting_surface": {"r²SCAN+rVV10": -3.25, "RPBE": -2.41, "rev-vdW-DF2": -2.92}, "methods_on_its_sign": "they agree", "mean_from_1_to_3_in_the_cell": {"r²SCAN+rVV10": -3.24, "RPBE": -2.4, "rev-vdW-DF2": -2.91}}, {"reaction": "I(g) → I(surface)", "mean_from_the_starting_surface": {"r²SCAN+rVV10": -4.29, "RPBE": -3.41, "rev-vdW-DF2": -4.04}, "methods_on_its_sign": "they agree"}, {"reaction": "HI(g) → I(surface) + 1/2 H₂(g)", "mean_from_the_starting_surface": {"r²SCAN+rVV10": -3.2, "RPBE": -2.38, "rev-vdW-DF2": -2.91}, "methods_on_its_sign": "they agree"}], "taking_off_an_atom": {"about": "The energy to take one atom of the surface into the gas, alone or with ligands from within 5 Å. PET-MAD-S ranked up to 12 unlike atoms that have enough within that reach, mostly with only their own and the nearest others, and DFT relaxed what the easiest of those left behind. That had no further search, so each value is an upper bound on its reaction's energy in this cell. A lone atom was taken from a modified site. Bonds and moves are net changes, since a like atom can drop into the hole. Only these products were tried.", "from_this_surface": [{"leaves_as": "Nb(g)", "its_unpaired_electrons_in_r²SCAN+rVV10": 5, "energy_eV": {"r²SCAN+rVV10": 7.92, "RPBE": 7.34, "rev-vdW-DF2": 8.47}, "methods_on_the_sign": "they agree", "bonds_cut": {"Nb–Nb": 6, "Nb–I": 1}, "atoms_tried": 2, "largest_move_of_the_rest_Å": 0.56}, {"leaves_as": "NbI₃(g)", "its_unpaired_electrons_in_r²SCAN+rVV10": 2, "energy_eV": {"r²SCAN+rVV10": 10.31, "RPBE": 7.79, "rev-vdW-DF2": 9.88}, "methods_on_the_sign": "they agree", "bonds_cut": {"Nb–Nb": 6, "Nb–I": 8}, "its_ligands": "It had none of its 3 ligands, and took 3 from other atoms.", "atoms_tried": 3, "largest_move_of_the_rest_Å": 0.22}], "from_the_starting_surface": [{"leaves_as": "Nb(g)", "its_unpaired_electrons_in_r²SCAN+rVV10": 5, "energy_eV": {"r²SCAN+rVV10": 8.08, "RPBE": 7.62, "rev-vdW-DF2": 8.63}, "methods_on_the_sign": "they agree", "bonds_cut": {"Nb–Nb": 6}, "atoms_tried": 2, "largest_move_of_the_rest_Å": 0.13}]}, "the_modified_layer": {"about": "All in r²SCAN+rVV10, as means over each group. For the surface's own atoms, two numbers are the values before and after the modification. Bonds are judged by distance. A back bond joins two of the starting surface's atoms, other than H and terminal groups, and counts as broken once it's 25% longer or another atom has gone into it. ICOHP (more negative for a stronger covalent bond, and not a bond energy) and the bond order ICOBI come from our DFT code's own, still provisional projection, and compare only between bonds of the same elements. Bader's charges are left out where their basins are in doubt. Löwdin's depend on the projection, and show only trends.", "added_atoms": [{"atoms": "2 I, bonded to 3 Nb", "height_over_those_Å": 2.24, "Bader_charge_e": -0.6, "Löwdin_charge_e": -0.08, "I–Nb": {"length_Å": 2.955, "range_Å": [2.85, 3.16], "ICOHP_eV": -1.85, "ICOBI": 0.33}}, {"atoms": "1 I, bonded to 2 Nb", "height_over_those_Å": 2.23, "Bader_charge_e": -0.6, "Löwdin_charge_e": -0.07, "I–Nb": {"length_Å": 2.85, "ICOHP_eV": -2.24, "ICOBI": 0.39}}], "lowest_and_highest_added_atom_over_the_starting_top_Å": [2.27, 2.28], "mean_distance_to_the_nearest_like_added_atom_Å": {"I": 5.44}, "the_surface's_atoms": [{"atoms": "8 Nb, bonded to 1 I of the added atoms", "rise_Å": 0.04, "Bader_charge_e": [-0.1, 0.07], "change_of_Löwdin_charge_e": 0.04, "back_bonds_an_atom": {"before": 6.0, "kept": 6.0}, "kept_back_bonds": {"to": "Nb", "length_Å": [2.827, 2.844], "ICOHP_eV": [-2.13, -2.04], "ICOBI": [0.602, 0.568]}}], "broken_back_bonds_in_the_cell": 0}, "levels_eV": {"work_function_before_and_after": {"r²SCAN+rVV10": [4.69, 4.01], "RPBE": [4.38, 3.81], "rev-vdW-DF2": [4.72, 4.11]}, "its_change": {"r²SCAN+rVV10": -0.68, "RPBE": -0.57, "rev-vdW-DF2": -0.61}}, "other_structures": {"others_that_r²SCAN+rVV10_relaxed_to_within_0.01_to_0.2_eV_a_cell": 0, "some_with_other_sites_or_bonds (which needn't be the next lowest)": [{"r²SCAN+rVV10_energy_above_this_one_eV_a_cell": 0.22, "added_atoms": "2 I bonded to 2 Nb; 1 I bonded to 3 Nb. Broken bonds of the surface's own: 0."}]}, "structure": {"about": "Relaxed in r²SCAN+rVV10, in Cartesian Å, and without its 36 deepest atoms.", "cell": [[10.925, 0.0, 0.0], [-3.973, 8.427, 0.0], [0.0, 0.0, 29.0]], "added": ["I 0.58 2.64 13.50", "I 6.37 5.81 13.50", "I 5.46 0.01 13.49"], "others": ["Nb 2.10 3.56 11.27", "Nb 4.85 4.87 11.26", "Nb 9.82 2.07 11.26", "Nb -2.87 6.37 11.26", "Nb -0.11 7.66 11.26", "Nb 7.06 0.77 11.26", "Nb 1.52 0.64 11.23", "Nb 4.45 2.15 11.23", "Nb 5.44 7.79 11.23", "Nb 2.50 6.28 11.23", "Nb -0.51 4.95 11.22", "Nb 7.46 3.48 11.22", "Nb 0.50 2.80 9.02", "Nb 6.45 5.63 9.02", "Nb 5.46 0.00 9.01", "Nb 2.98 1.40 8.99", "Nb 5.96 2.82 8.99", "Nb 1.00 5.61 8.99", "Nb 3.97 7.03 8.99", "Nb 0.00 0.00 8.99", "Nb 8.94 4.22 8.98", "Nb 3.48 4.21 8.90", "Nb 8.44 1.41 8.90", "Nb -1.49 7.02 8.90"]}, "run_times": ["r²SCAN+rVV10 relaxation of the starting surface in our DFT code, with other functionals' single points (60 atoms): 4,044 s on 16 vCPUs (Intel Xeon).", "r²SCAN+rVV10 relaxations of a gas in our DFT code, with other functionals' single points, 6 runs (1 to 4 atoms): 29 to 1,818 s each on 8 vCPUs (AMD EPYC, Intel Xeon).", "relaxations with the treatment undone, on the learned potential PET-MAD-S (1.6): 13 s on 32 vCPUs (AMD EPYC 9755).", "r²SCAN+rVV10 relaxations of the surfaces that products leave behind, in our DFT code, with other functionals' single points, 2 runs (59 to 62 atoms): 915 to 2,523 s each on 32 vCPUs (AMD EPYC).", "basin hopping on the learned potentials PET-MAD-XS and PET-MAD-S (1.6), 2 runs (63 atoms): 418 to 565 s each on 16 vCPUs (AMD EPYC, Intel Xeon).", "r²SCAN+rVV10 relaxations of a coverage's candidates in our DFT code, with other functionals' single points (63 atoms): 2,182 s on 32 vCPUs (AMD EPYC).", "relaxations with a learned potential, and not DFT, 2 runs (63 atoms): 1 s each on one shared H100."]}